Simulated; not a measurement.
{"formula": "Ba3RuO6", "space_group": "C2/m", "property": "surface energy and work function", "of": {"face": "(1 1 0)", "termination": "half a plane of Ba, with O at 1.09 Å beneath it as cut"}, "method": {"name": "r²SCAN on a slab", "program": "dft"}, "notes": ["The cut leaves half of one plane on each side, and a face that ends in a whole plane can have very different values.", "The cut breaks 26.8 Ba–O (2.56 to 3.30 Å) bonds per nm², for the two new faces together.", "The slab is bare and stoichiometric. A learned potential (PET-OMat) chose its cut and starting positions, from which r²SCAN relaxed it, with its middle held.", "The remaining notes are on the crystal's structure and ground state.", "Without a U, r²SCAN can turn an insulating oxide or halide with moments into a metal.", "r²SCAN can give a metal moments that are too large, or that the real one lacks, and can choose the wrong order."], "caution": "Some of these results are doubtful; see the notes after them.", "structure": {"cell": {"a": 10.41, "b": 6.052, "c": 6.326, "beta": 123.18}, "sites": [["Ba", "2a", 0, 0, 0], ["Ba", "4i", 0.2394, 0, 0.7228], ["Ru", "2d", 0, 0.5, 0.5], ["O", "4i", 0.2955, 0, 0.2082], ["O", "8j", 0.0558, 0.2746, 0.3478]], "relaxed_in": "r²SCAN", "starting_structure": "a calculated one from the Alexandria database", "slab": {"atoms": 60, "thickness_A": 14.9, "surface_cell": {"a": 6.02, "b": 11.15, "gamma": 89.8}}}, "values": {"surface_energy_J_per_m2": null, "work_function_eV": null}, "ground_state": {"method": "r²SCAN", "program": "dft", "energy_above_hull_meV_per_atom": 59, "magnetic_order": "antiferromagnetic", "kind_of_order_is_decided_in_this_method": false}, "notes_on_the_results": {"notes": ["More than 3.5 Å below the face, neighbouring atoms move 0.5 Å against each other as the slab relaxes, so it may no longer be a piece of this crystal. So its figures are unreliable, and none is given as a value.", "The remaining notes are on the crystal's structure and ground state.", "The magnetic order is undecided, since the lowest states are too close to rank with confidence.", "The ground state leaves out spin–orbit coupling, which is strong on Ru, and can change or remove the moments, and with them the order and any gap."], "on_the_method": {"known_error": "None applies, since it gives no value."}}, "run_times": {"this_property": ["The learned potential PET-OMat, first guess at the structure, which DFT may not use (20 atoms): 8 s on 4 vCPUs (Intel Xeon).", "The learned potential PET-OMat, screening and relaxations of candidate slabs, 5 runs: from 85 s (at most 96 atoms, 1 face) to 7.2 min (at most 96 atoms, 12 faces) on 16 vCPUs (Intel Xeon), summing to 15 min.", "r²SCAN relaxation in a fixed cell, 4 runs (spin-polarised, cell with vacuum): from 3.8 min (40 atoms, 24 k-points, 6 steps) to 8.8 min (60 atoms, 24 k-points, 9 steps) on 16 vCPUs (AMD EPYC), summing to 26 min.", "r²SCAN single point, 7 runs (spin-polarised): from 77 s (20 atoms, 675 k-points) to 10 min (60 atoms, 45 k-points, cell with vacuum) on 16 vCPUs (AMD EPYC), summing to 34 min.", "Together these used 20 vCPU-hours.", "These runs were for 4 cuts of its faces together."]}}